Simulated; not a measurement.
{"formula": "C6H8N2NiO4S", "space_group": "Cmcm", "property": "orbital make-up of the electronic states", "method": {"name": "r²SCAN+rVV10, with Löwdin's projections of the states", "program": "our DFT code", "known_error": "In our tests on 61 crystals, our DFT code and VASP agreed within 0.05 eV on a centre and 1 point on a share nine times in ten, but another choice of orbitals often changes a share by 10 to 60% of itself, and typically moves a centre by 0.1 eV, or by 0.3 for an early metal's d and 0.7 for a metal's p."}, "notes": ["Our DFT code projects the states on free atoms' orbitals, made orthogonal by Löwdin's method, and our own script averages over energy, so counts and shares are approximate.", "A shell's centre is the mean energy of the middle 80% of its filled states, over all its element's atoms, and its marks are the means around their 10% and 90% points. Its count includes its share of the bonds, so a formally empty shell has one too.", "Energies are from the valence-band top, and states are counted down to −12 eV. A shell may have gaps between its marks, so its centre is a mean and needn't be a level. Weight in a distant band can pull a mark far out, and the centre too.", "The shares of the highest filled and the lowest empty state are means over any states that are degenerate with them. Those within 0.3 eV can differ, since a flatter band nearby can outweigh that state.", "The rest of the states lies in shells that aren't named, such as most elements' outer s, or in no orbital, as between the atoms. Most metals' empty p shells aren't projected on, so their neighbours' counts and shares take in part of that weight.", "The remaining notes are on the crystal's structure and ground state.", "Without a U, the gap in r²SCAN+rVV10 of a compound with moments on an open d shell can be several times too narrow.", "r²SCAN+rVV10 can choose the wrong magnetic order, or give one to a crystal that really has none."], "caution": "Some of these results are doubtful; see the notes after them.", "values": {"filled_shells": {"N 2p": {"electrons_per_atom": 4.0, "centre_eV": -6.51, "lower_mark_eV": -9.5, "upper_mark_eV": -2.4}, "H 1s": {"electrons_per_atom": 0.6, "centre_eV": -6.9, "lower_mark_eV": -10.1, "upper_mark_eV": -3.8}, "Ni 3d": {"electrons_per_atom": 8.3, "centre_eV": -1.89, "lower_mark_eV": -4.7, "upper_mark_eV": -0.9}, "C 2p": {"electrons_per_atom": 2.8, "centre_eV": -5.15, "lower_mark_eV": -9.9, "upper_mark_eV": -1.1}, "O 2p": {"electrons_per_atom": 4.9, "centre_eV": -4.62, "lower_mark_eV": -8.5, "upper_mark_eV": -2.0}, "S 3p": {"electrons_per_atom": 1.2, "centre_eV": -7.79, "lower_mark_eV": -8.5, "upper_mark_eV": -5.2}}, "shares_within_0.3_eV_of_the_valence_band_top_percent": {"C 2p": 50, "N 2p": 24, "Ni 3d": 15, "O 2p": 6, "H 1s": 1, "the rest": 4}, "shares_within_0.3_eV_of_the_conduction_band_bottom_percent": {"Ni 3d": 76, "C 2p": 7, "O 2p": 6, "N 2p": 5, "S 3p": 1, "the rest": 4}, "shares_of_the_highest_filled_state_percent": {"C 2p": 51, "N 2p": 25, "Ni 3d": 15, "O 2p": 5, "H 1s": 1, "the rest": 3}, "shares_of_the_lowest_empty_state_percent": {"Ni 3d": 72, "C 2p": 11, "N 2p": 7, "O 2p": 5, "S 3p": 1, "the rest": 4}}, "structure": {"cell": {"a": 6.426, "b": 7.149, "c": 16.232}, "sites": [["N", "8f", 0, 0.1974, 0.1502], ["H", "16h", 0.1283, 0.2799, 0.1565], ["H", "16h", 0.1678, 0.4084, 0.5654], ["Ni", "4c", 0, 1.0182, 0.25], ["C", "8f", 0, 0.1006, 0.0734], ["C", "16h", 0.1873, 0.0498, 0.0366], ["O", "8f", 0, 0.2414, 0.6771], ["O", "8g", 0.1829, 0.5064, 0.25], ["S", "4c", 0, 0.633, 0.25]], "relaxed_in": "r²SCAN+rVV10", "starting_structure": "a measured one from the Crystallography Open Database"}, "ground_state": {"method": "r²SCAN+rVV10", "program": "our DFT code", "energy_above_hull_meV_per_atom": 160, "magnetic_order": "antiferromagnetic"}, "notes_on_the_results": {"notes": ["What a shell has below the lowest energy that is counted, as in the 2s bands of N, O and F, is left out, so its count can be short. That limit may run through a band here, so the marks and centres of H 1s may depend on it."]}, "run_times": {"this_property": ["Our DFT code, r²SCAN+rVV10 single point with density of states (88 atoms, 54 k-points, 288-point k-mesh for the density of states, spin-polarised): 5.2 min on 16 vCPUs (AMD EPYC)."]}}